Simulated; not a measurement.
{"formula": "MgBeS2", "space_group": "I-42d", "property": "point defect", "of": {"defect": "interstitial H"}, "method": {"name": "DD-RSH-CAM supercell at one k-point, with the atoms held where r²SCAN left them after a search in PBEsol, and corrected for its size", "program": "VASP 6.6.1, with our DFT code for the band gap and the permittivities, and pydefect 0.10.1 for the correction", "known_error": "Hydrogen's levels were 0.13 eV from measured ones on average in eight semiconductors, though in wide gaps it came out deep where a shallow state is also seen."}, "notes": ["Charges from +1 to −1 were calculated, in a supercell of 48 atoms whose images lie 9.9 Å apart. There, at one mean-value k-point, away from Γ, VASP relaxed ten defect structures with PBEsol, and then, with r²SCAN, the best at each charge that the defect held. A relaxation stops, often at its first step in the second functional, once it is predicted to gain under 4 meV more in the first or 8 meV in the second, and that gain is counted. One that runs out of steps may have up to 50 meV left. The size correction (after Kumagai and Oba) uses a static permittivity of 7.1 to 7.4 by axis.", "Only its likeliest places were calculated, so a lower one may have been missed. Only the nearest neighbours are listed, so longer bonds may be left out.", "The remaining notes are on the crystal's structure and ground state.", "The gap in r²SCAN is typically 20 to 30% too narrow, by our tests."], "values": {"host_band_gap_eV": 5.0, "stable_charges": [1, -1], "transition_levels": [{"charges": "+1/-1", "above_valence_band_eV": 2.91, "below_conduction_band_eV": 2.09}]}, "structure": {"cell": {"a": 5.361, "c": 10.105}, "sites": [["Mg", "4a", 0, 0, 0], ["Be", "4b", 0, 0, 0.5], ["S", "8d", 0.2986, 0.25, 0.125]], "relaxed_in": "r²SCAN", "starting_structure": "a calculated one from the Alexandria database"}, "ground_state": {"method": "r²SCAN", "program": "our DFT code", "energy_above_hull_meV_per_atom": 63, "magnetic_order": "none"}, "notes_on_the_results": {"notes": ["VASP then ran DD-RSH-CAM on three of the defect's structures and on the perfect cell, with the atoms held. Those are the states that were stable in r²SCAN or might become so, and the hybrid hasn't tested any other charge. The valence-band top is the perfect cell's highest level, moved by r²SCAN's step from its k-point to the true top, and the gap of 5.0 eV is DD-RSH-CAM's by our DFT code. DD-RSH-CAM's share of exact exchange falls from 100% at short range to 23% at long range, which is the inverse of the crystal's electronic permittivity, and is half way between at 0.4 Å.", "As the Fermi level rises through the gap, the defect's charge goes from +1 to −1. (+1/−1) lies 2.91 eV above the valence-band top and 2.09 eV below the conduction-band bottom. It takes more than one electron at once (negative U), and there the charge 0 lies 0.97 eV higher.", "Counting from the valence-band top, the study from r²SCAN's energies, in HSE06's gap of 4.2 eV, has (+1/−1) at 2.33 eV. That puts (+1/−1) 1.85 eV below HSE06's conduction-band bottom.", "At a charge of +1, it has 1 S at 1.35 Å. At a charge of −1, it has 1 Be at 1.42 Å and 2 Mg at 1.96 Å, and one Be atom has moved 0.9 Å towards it."]}, "run_times": {"this_property": ["Our DFT code, r²SCAN DFPT permittivity and Born charges with their ground state (8 atoms, 75 k-points, further k-points of its own for the field's response): 11 s on 4 vCPUs (AMD EPYC).", "Our DFT code, RPA@r²SCAN dielectric matrix at one q-point with its ground state (8 atoms, 4 k-points, 1,303 empty bands, 150 eV screening cutoff): 19 s on 16 vCPUs (AMD EPYC).", "Our DFT code, DD-RSH-CAM single point (8 atoms, 32 k-points): 15 s on 16 vCPUs (AMD EPYC).", "Our DFT code, r²SCAN single point (8 atoms, 75 k-points): 3 s on 4 vCPUs (Intel Xeon 6975P-C).", "Our DFT code, HSE06 single point (8 atoms, 32 k-points): 5 s on 16 vCPUs (AMD EPYC).", "Our DFT code, r²SCAN single point with band energies (8 atoms, 147 k-points, bands at 4 k-points): 3 s on 4 vCPUs (Intel Xeon 6975P-C).", "Our DFT code, r²SCAN DFPT Γ-point phonons, permittivity and Born charges with their ground state (8 atoms, 75 k-points, further k-points of its own for the field's response): 24 s on 4 vCPUs (AMD EPYC).", "pydefect, finite-size charge corrections, 12 runs: 2 to 3 s each on 4 vCPUs (AMD EPYC), summing to 26 s.", "Its runs, timed or not, include those on the perfect crystal, and the semilocal search for the defect's structures."]}}